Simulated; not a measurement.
{"formula": "Ca3Pd2Ag4", "space_group": "C2/m", "property": "plasma frequency and Fermi velocity", "method": {"name": "r²SCAN", "program": "The DFT code and BoltzTraP2 26.3.1", "known_error": "In our tests on 28 metals, its plasma frequencies missed the measured ones by 13% in the median and were mostly too high, most of all in the magnets Fe and FeSn, at 1.7 and 2.6 times the measured."}, "notes": ["BoltzTraP2 interpolated the bands from 2341 irreducible k-points. The sums over the Fermi surface are at 300 K, without spin–orbit coupling. The plasma frequency is Drude's, unscreened. All electrons are taken to have one mean free path λ, which isn't calculated. Correlations that make electrons heavier are left out."], "values": {"plasma_frequency_eV": 4.45, "rms_fermi_velocity_1e5_m_per_s": 7.05, "resistivity_times_mean_free_path_1e-16_ohm_m2": 18.1, "lowest_plasma_frequency_eV": 4.12, "highest_plasma_frequency_eV": 4.88, "resistivity_times_mean_free_path_along_best_axis_1e-16_ohm_m2": 15.7, "resistivity_times_mean_free_path_along_worst_axis_1e-16_ohm_m2": 20.5}, "structure": {"cell": {"a": 10.224, "b": 4.74, "c": 8.601, "beta": 107.35}, "sites": [["Ca", "2a", 0, 0, 0], ["Ca", "4i", 0.3922, 0, 0.6281], ["Pd", "4i", 0.2673, 0, 0.2522], ["Ag", "4i", 0.0993, 0, 0.6417], ["Ag", "4i", 0.2974, 0, 0.9423]], "relaxed_in": "r²SCAN", "starting_structure": "a calculated one from the Alexandria database"}, "ground_state": {"method": "r²SCAN", "program": "dft", "energy_above_hull_meV_per_atom": 79, "magnetic_order": "none"}, "notes_on_the_results": {"notes": ["The plasma frequency is 4.88 eV along b, 4.33 at 5° from [101] and 4.12 at 5° from [10−1], with a root mean square of 4.45. On their own k-mesh, these sums have 0.34 states per eV and atom at the Fermi level.", "The resistivity times λ is 15.7 × 10⁻¹⁶ Ω m² along b, 18.9 at 9° from [101] and 20.5 along [10−1], with a harmonic mean of 18.1."]}, "run_times": {"this_property": ["r²SCAN single point with band energies, 9 runs (9 atoms, 240 k-points): from 12 s (bands at 113 k-points) to 65 s (bands at 781 k-points) on 16 vCPUs, summing to 5.4 min.", "BoltzTraP2, band interpolation and Boltzmann transport, 4 runs (9 atoms): from 8 s (4 bands, 113 irreducible k-points) to 34 s (6 bands, 2,341 irreducible k-points) on 4 vCPUs (AMD EPYC), summing to 59 s.", "Together these used 90 vCPU-minutes."]}}